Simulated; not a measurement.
{"formula": "Li7MnN4", "space_group": "P4_2/nmc", "property": "refractive index and optical absorption", "method": {"name": "r²SCAN by independent particles, moved to HSE06's gap, without excitons, local fields, phonons or spin–orbit coupling", "program": "dft", "known_error": "We have no test on magnets, and in our tests on 54 other crystals with direct gaps over 1.2 eV, it missed the refractive index measured below the gap by 3% on average."}, "notes": ["In a magnet one shift for all transitions is crude, and those within an ion's own shell, which colour many such crystals, are missing.", "The onsets share the error of HSE06's gap. In our tests on 44 magnetic insulators of 3d metals, HSE06 missed the measured gap, mostly an edge of absorption, by 0.7 eV on average, and was usually too wide.", "The remaining notes are on the crystal's structure and ground state.", "r²SCAN can choose the wrong magnetic order, or give one to a crystal that really has none."], "caution": "Some of these results are doubtful; see the notes after them.", "structure": {"origin_choice": 2, "cell": {"a": 6.67, "c": 4.807}, "sites": [["Li", "2a", 0.75, 0.25, 0.75], ["Li", "4d", 0.25, 0.25, 0.1539], ["Li", "8f", 0.0121, 0.9879, 0.25], ["Mn", "2b", 0.75, 0.25, 0.25], ["N", "8g", 0.25, 0.5257, 0.9591]], "relaxed_in": "r²SCAN", "starting_structure": "a guess, made by putting other elements into another crystal's structure, and relaxing or resizing it with learned potentials"}, "values": {"refractive_index_at_long_wavelengths": 2.28, "electronic_permittivity": 5.2, "refractive_index_at_589_nm": 2.46, "refractive_index_at_589_nm_by_polarisation": {"across c": 2.51, "along c": 2.36}, "birefringence_at_long_wavelengths": 0.084, "birefringence_at_589_nm": 0.154, "abbe_number": null, "onset_of_direct_absorption_at_1_per_μm_eV": 2.62, "onset_above_band_gap_eV": 0.24, "onset_of_direct_absorption_at_10_per_μm_eV": 2.74, "direct_absorption_at_589_nm_per_μm": 0, "efficiency_of_an_ideal_solar_cell_0.5_μm_thick_by_direct_absorption_percent": 9.3}, "ground_state": {"method": "r²SCAN", "program": "dft", "energy_above_hull_meV_per_atom": 0, "magnetic_order": "antiferromagnetic"}, "notes_on_the_results": {"notes": ["Every transition is moved up by 1.18 eV, which makes the least direct gap 2.51 eV, as in HSE06. The band gap in HSE06 is 2.37 eV, and without phonons nothing is absorbed between the two.", "The transition across r²SCAN's least direct gap is forbidden or nearly so: its Kane energy 2|p|²/m is under 0.01 eV. The first transition at that point whose mean Kane energy is 1 eV or more lies 2.25 eV higher.", "Some polarisation reaches 1 per μm at 2.60 eV, and at 2.84 eV all of them do, a spread of 0.24 eV. By axis, it is first reached at 2.61 eV across c and 2.84 eV along c.", "Up to 10 eV, the mean ε₂, smoothed by 0.1 eV, has peaks of 3.5 at 2.9 eV, 7.9 at 4.9 eV and 8.4 at 6.7 eV.", "The mean index rises by 0.2920 from 656 to 486 nm, for an Abbe number of 5.0, which doesn't count, since the crystal absorbs at or near those wavelengths.", "Sunlight (AM1.5G) offers 7.8 mA/cm² above the band gap of 2.37 eV, of which a film 500 nm thick on a mirror, with no reflection at its front, absorbs 4.9 by direct transitions. With only the radiative loss of a perfect absorber with that gap, a film's efficiency would be 9.3%.", "The order of its spins splits polarisations that the given structure makes alike, so the spread of the onsets is unsure, and the birefringence may owe something to that order.", "The remaining notes are on the crystal's structure and ground state.", "Without a U, the gap in r²SCAN of a compound with moments on an open d shell can be several times too narrow."]}, "run_times": {"this_property": ["HSE06 single point with band energies (48 atoms, 3×3×3 k-mesh, bands at 9 k-points, spin-polarised): 2.4 min on 16 vCPUs (Intel Xeon).", "r²SCAN single point with independent-particle optics (48 atoms, 96 k-points, 48-point k-mesh for the optics, 241 bands, k·p interpolation between the k-points, spin-polarised): 98 s on 16 vCPUs (Intel Xeon).", "r²SCAN single point with independent-particle optics (48 atoms, 96 k-points, 1 k-point for the optics, 77 empty bands, spin-polarised): 53 s on 16 vCPUs (Intel Xeon).", "Together these used 79 vCPU-minutes."]}}